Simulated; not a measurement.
{"formula": "CuMnVO4", "space_group": "Cmcm", "property": "orbital make-up of the electronic states", "method": {"name": "r²SCAN+U (U = 1.7 eV on Mn and 1 eV on V), with Löwdin's projections of the states", "program": "our DFT code", "known_error": "In our tests on eleven compounds of Cr to Ni, VASP's U, which acts on other orbitals than our DFT code's, gave the d states 1 to 9 points more of the valence edge, in one made the lowest empty state another band's, and moved the d states' centre up by up to 0.4 eV and the anion's p down by up to 0.6 in the five where those were compared, while another choice of orbitals often changes a share by 10 to 60% of itself."}, "notes": ["Our DFT code projects the states on free atoms' orbitals, made orthogonal by Löwdin's method, and our own script averages over energy, so counts and shares are approximate.", "A shell's centre is the mean energy of the middle 80% of its filled states, over all its element's atoms, and its marks are the means around their 10% and 90% points. Its count includes its share of the bonds, so a formally empty shell has one too.", "What a shell has below the lowest energy that is counted, as in the 2s bands of N, O and F, is left out, so its count can be short.", "Energies are from the valence-band top, and states are counted down to −12 eV. A shell may have gaps between its marks, so its centre is a mean and needn't be a level. Weight in a distant band can pull a mark far out, and the centre too.", "The U lowers the filled states of the shell that it acts on and raises the empty ones, so these figures depend on its size.", "The shares of the highest filled and the lowest empty state are means over any states that are degenerate with them. Those within 0.3 eV can differ, since a flatter band nearby can outweigh that state.", "The rest of the states lies in shells that aren't named, such as most elements' outer s, or in no orbital, as between the atoms. Most metals' empty p shells aren't projected on, so their neighbours' counts and shares take in part of that weight.", "The remaining notes are on the crystal's structure and ground state.", "r²SCAN binds monovalent Cu in oxides too weakly against divalent Cu and the metal, by about 0.1 eV for each Cu atom in our test against measurement. So it makes Cu₂O unstable against CuO and Cu, though the real one is stable.", "In our tests on oxides of divalent Mn or Ni, the gap in r²SCAN with a U was mostly too narrow, by up to 1.8 eV.", "r²SCAN+U can choose the wrong magnetic order, or give one to a crystal that really has none."], "structure": {"cell": {"a": 5.823, "b": 8.725, "c": 6.372}, "sites": [["Cu", "4c", 0, 0.3203, 0.25], ["Mn", "4a", 0, 0, 0], ["V", "4c", 0, 0.6394, 0.25], ["O", "8f", 0, 0.247, 0.5316], ["O", "8g", 0.2447, 0.5204, 0.25]], "relaxed_in": "r²SCAN+U (U = 1.7 eV on Mn and 1 eV on V)", "starting_structure": "a measured one from the Crystallography Open Database"}, "values": {"filled_shells": {"Cu 3d": {"electrons_per_atom": 9.7, "centre_eV": -1.06, "lower_mark_eV": -3.4, "upper_mark_eV": -0.4}, "Mn 3d": {"electrons_per_atom": 5.1, "centre_eV": -3.41, "lower_mark_eV": -6.1, "upper_mark_eV": -1.5}, "V 3d": {"electrons_per_atom": 3.0, "centre_eV": -5.26, "lower_mark_eV": -6.8, "upper_mark_eV": -1.3}, "O 2p": {"electrons_per_atom": 5.0, "centre_eV": -4.99, "lower_mark_eV": -6.6, "upper_mark_eV": -2.5}}, "shares_within_0.3_eV_of_the_valence_band_top_percent": {"Cu 3d": 71, "O 2p": 20, "V 3d": 3, "Mn 3d": 2, "the rest": 4}, "shares_within_0.3_eV_of_the_conduction_band_bottom_percent": {"V 3d": 70, "O 2p": 18, "Mn 3d": 2, "Cu 3d": 2, "the rest": 7}, "shares_of_the_highest_filled_state_percent": {"Cu 3d": 72, "O 2p": 22, "V 3d": 1, "Mn 3d": 1, "the rest": 4}, "shares_of_the_lowest_empty_state_percent": {"V 3d": 72, "O 2p": 15, "Cu 3d": 3, "the rest": 10}}, "ground_state": {"method": "r²SCAN+U", "program": "our DFT code", "energy_above_hull_meV_per_atom": 25, "magnetic_order": "antiferromagnetic"}, "run_times": {"this_property": ["Our DFT code, r²SCAN+U single point with density of states (28 atoms, 60 k-points, 630-point k-mesh for the density of states, spin-polarised): 76 s on 16 vCPUs (AMD EPYC)."]}}